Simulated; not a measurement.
{"formula": "Mg3ZnGa3", "space_group": "C2/m", "property": "relaxed structure and formation energy", "method": {"name": "r²SCAN", "program": "dft", "known_error": "On alloys and other crystals with few anions or none in our tests, it missed measured formation enthalpies by 0.05 eV per atom and volumes by 1.5% on average. Its competing phases and elements may have used any of our builds. Put on one zero, their energies agreed within 0.13 meV per atom in nine of ten, but about one magnetic run in fifty ended in another state."}, "notes": ["A learned potential took the relaxation's first steps, and DFT finished it. No distortion of lower symmetry was looked for, except any that an order of spins or orbitals brings, so the crystal may be unstable against one.", "The hull is built from a list of measured and predicted phases of these elements, in the same method. Most of those were relaxed by a learned potential and then loosely by DFT, which in a few left the potential's cell as it was.", "The states at the Fermi level are averaged over about 0.1 eV.", "A label such as Mg1 counts that element's sites, in the structure's order.", "The formation energy is relative to hcp Mg, hcp Zn and α-Ga.", "Our list of phases has no other structure of this formula, so none was compared."], "structure": {"cell": {"a": 9.743, "b": 4.146, "c": 13.777, "beta": 107.99}, "sites": [["Mg", "4i", 0.0215, 0, 0.3737], ["Mg", "4i", 0.1063, 0, 0.9245], ["Mg", "4i", 0.2334, 0, 0.2264], ["Zn", "4i", 0.2669, 0, 0.6172], ["Ga", "4i", 0.3642, 0, 0.4559], ["Ga", "4i", 0.3878, 0, 0.9233], ["Ga", "4i", 0.4836, 0, 0.7728]], "relaxed_in": "r²SCAN", "before_relaxation": {"source": "a calculated one from the Alexandria database", "space_group": "C2/m", "cell": {"a": 9.896, "b": 4.177, "c": 13.878, "beta": 107.8}, "sites": [["Mg", "4i", 0.019, 0, 0.3742], ["Mg", "4i", 0.1058, 0, 0.925], ["Mg", "4i", 0.2309, 0, 0.2261], ["Zn", "4i", 0.2693, 0, 0.6196], ["Ga", "4i", 0.3631, 0, 0.4571], ["Ga", "4i", 0.3854, 0, 0.924], ["Ga", "4i", 0.4881, 0, 0.7741]]}}, "values": {"formation_energy_eV_per_atom": -0.141, "energy_above_hull_meV_per_atom": 26, "cohesive_energy_eV_per_atom": 2.3, "band_gap_eV": 0.0, "states_at_fermi_level_per_eV_per_atom": 0.28, "unenhanced_sommerfeld_coefficient_mJ_per_K2_per_mol_of_atoms": 0.66, "density_g_per_cm3": 4.36, "volume_Å3_per_atom": 18.91, "magnetic_order": "none", "dimensions_of_bonding": 3, "is_polar": false, "nearest_neighbours_Å": {"Zn–Ga": 2.48, "Ga–Ga": 2.52, "Mg–Ga": 2.75, "Mg–Zn": 2.85}, "neighbours": {"Mg1": "3 Zn (1 at 2.85 and 2 at 2.90 Å), 7 Ga at 2.88 to 3.18 Å and 1 Mg at 3.31 Å", "Mg2": "7 Ga at 2.75 to 2.97 Å and 2 Mg at 3.32 and 3.36 Å", "Mg3": "6 Ga at 2.75 to 3.02 Å, 2 Zn at 2.99 Å and 2 Mg at 3.31 and 3.32 Å", "Zn": "4 Ga (2 at 2.48, 1 at 2.50 and 1 at 2.67 Å) and 5 Mg (1 at 2.85, 2 at 2.90 and 2 at 2.99 Å)", "Ga1": "3 Zn (2 at 2.48 and 1 at 2.67 Å), 1 Ga at 2.55 Å and 6 Mg at 3.00 to 3.18 Å", "Ga2": "2 Ga at 2.52 and 2.53 Å and 7 Mg at 2.75 to 2.97 Å", "Ga3": "1 Zn at 2.50 Å, 1 Ga at 2.52 Å and 7 Mg at 2.75 to 2.96 Å"}, "shortest_distances_of_other_pairs_Å": {"Zn–Zn": 3.77}, "lowest_mixture_of_other_formulas": [{"formula": "MgGa", "space_group": "Cmcm", "share_of_atoms": 0.571, "formation_energy_eV_per_atom": -0.173, "structure_is_by_analogy": true}, {"formula": "MgGa2", "space_group": "P6_3/mmc", "share_of_atoms": 0.214, "formation_energy_eV_per_atom": -0.149, "structure_is_from": "the Materials Project"}, {"formula": "MgZn2", "space_group": "P6_3/mmc", "share_of_atoms": 0.214, "formation_energy_eV_per_atom": -0.165, "structure_is_from": "the Materials Project"}], "energy_above_that_mixture_meV_per_atom": 26}, "notes_on_the_results": {"notes": ["The relaxed crystal is itself among the listed phases, one from Alexandria.", "No moments survive from a start with parallel spins."]}, "run_times": {"relaxation_and_ground_state": ["The learned potential PET-MAD, first guess at the structure, which DFT may not use (14 atoms): 16 s on 4 vCPUs (AMD EPYC).", "r²SCAN single point, 4 runs (14 atoms): from 12 s (36 k-points, spin-polarised) to 26 s (400 k-points) on 4 vCPUs, summing to 69 s.", "r²SCAN relaxation, 2 runs (14 atoms, 7 steps): 34 s (144 k-points) and 1.8 min (400 k-points) on 4 vCPUs.", "r²SCAN single point with band energies (14 atoms, 200 k-points, bands at 253 k-points): 4.4 min on 4 vCPUs (AMD EPYC 7R43).", "Together these used 33 vCPU-minutes."]}}